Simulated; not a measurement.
{"formula": "Cs2Ag2NpSe4", "space_group": "C2/m", "property": "electric field gradients and quadrupole couplings", "method": {"name": "r²SCAN+rVV10", "program": "dft", "known_error": "In our tests on 74 crystals, none a known magnet or with a U, 83 quadrupole couplings lay typically 10% from the measured ones, but small ones can be far off, and in four salts with nearly degenerate d orbitals Fe's Mössbauer splittings were mostly 1.6 to 3 times too large."}, "notes": ["The gradients are for atoms at rest. Vzz is the tensor's principal value of largest size. A coupling is the size of eQVzz/h, for the isotope's tabulated quadrupole moment Q (Stone, IAEA, INDC(NDS)-0833, 2021). A site's number counts its element's sites in the structure's order.", "Spin–orbit coupling is left out, which can move the gradients at and beside Np. In our tests it moved some heavy elements' by next to nothing, and Bi's in Bi₂Se₃ by over half.", "The gradients are those of the magnetic state, whose order, uneven filling of the orbitals or slight distortion can give a site a gradient or an asymmetry that the structure's symmetry forbids. Where it makes a site's atoms differ, the largest is given. An NQR line leaves out the hyperfine field of that order, which would split it.", "The remaining notes are on the crystal's structure and ground state.", "A partly filled 5f shell has several states in r²SCAN, and a calculation can end in one that is up to 0.1 eV per atom above the lowest, with another gap and another ranking of the magnetic orders.", "The ground state's moments on neptunium are the spins alone, without the orbital moments that spin–orbit coupling brings. The real moments on neptunium, and their order, may be quite different, or they may vanish.", "r²SCAN puts the filled 5f levels of neptunium too high and the empty ones too low, so the real gap may be much wider than r²SCAN's.", "r²SCAN+rVV10 can choose the wrong magnetic order, or give one to a crystal that really has none."], "caution": "Some of these results are doubtful; see the notes after them.", "structure": {"cell": {"a": 15.562, "b": 4.276, "c": 8.418, "beta": 108.74}, "sites": [["Cs", "4i", 0.1357, 0, 0.5681], ["Ag", "4i", 0.318, 0, 0.0189], ["Np", "2a", 0, 0, 0], ["Se", "4i", 0.1885, 0, 0.1784], ["Se", "4i", 0.487, 0, 0.223]], "relaxed_in": "r²SCAN+rVV10", "starting_structure": "a calculated one from the Alexandria database"}, "values": {"sites": {"Cs": {"Vzz_1e21_V_per_m2": -6.74, "asymmetry": 0.17, "Vzz_axis": "at 55° to its shortest bond (to Se)", "isotope": "133Cs", "quadrupole_coupling_size_MHz": 0.559, "highest_NQR_line_MHz": 0.119}, "Ag": {"Vzz_1e21_V_per_m2": -1.3, "asymmetry": 0.84}, "Np": {"Vzz_1e21_V_per_m2": null}, "Se1": {"Vzz_1e21_V_per_m2": 8.78, "asymmetry": 0.92}, "Se2": {"Vzz_1e21_V_per_m2": 7.5, "asymmetry": 0.35}}}, "ground_state": {"method": "r²SCAN+rVV10", "program": "dft", "energy_above_hull_meV_per_atom": 0, "magnetic_order": "antiferromagnetic"}, "notes_on_the_results": {"notes": ["In 10²¹ V/m², Vzz comes out as +11.4 (asymmetry 0.36) at Np. That isn't given as a value, since the f shell may be partly filled, and this calculation can't be relied on for which of its orbitals are filled.", "Where the asymmetry is near 1, Vzz's sign and axis say little."]}, "run_times": {"this_property": ["r²SCAN+rVV10 single point with electric field gradients (18 atoms, 80 k-points, spin-polarised): 10 min on 32 vCPUs (Intel Xeon)."]}}